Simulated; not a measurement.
{"material": "amorphous SiO₂/largely crystalline HfO₂ with an oxide layer of 75% Sr and 25% Eu", "family": "dipole layers between amorphous silica and largely crystalline hafnia", "design": {"dopant": "Eu", "codopant": "Sr", "share": 75}, "added_cations_1e14_per_cm2": {"Eu": 1.81, "Sr": 5.44}, "method": "Learned potentials made this structure. NEP89 quenched the two films, and PET-MAD relaxed them, and then, with every mass set to 25 u, melted the middle of the stack at 5000 K, held it at 3200 K for 4.5 ps, cooled it to 1400 K in 9 ps and then to 100 K, and relaxed it. r²SCAN in VASP at 420 eV (PAW, Γ point, dipole correction) then relaxed it for up to 12 steps, towards 0.12 eV/Å. Atoms tagged 0 stayed where the potentials put them, and those tagged 2 moved as one body. A threshold shift is the vacuum step of a blank, which is the same stack with a layer of HfO₂, less this stack's. The learned potential is poor for open 4f shells, so it melted Y in place of Eu, and only the DFT relaxation tells the two apart. There Eu is trivalent, with its 4f electrons held in the core, so their levels are left out of the gap. Our DFT code has no PAW file of Eu, Gd or Yb with 4f in the core, so VASP calculated these cells. The undoped ones are our DFT code's.", "check_against_measurements": "This method missed its check: for six elements, differences between mean shifts were 0.32 V off, where 0.25 was allowed and predicting no change gives 0.44. That supports a large change's direction, and not its size. The other quantities are unchecked. No measured shift was compared for Eu. Measured with Sr alone, in other stacks: the most negative of five caps of unknown dose (Kirsch et al., Applied Physics Letters, 2008), whose shifts were 0.25 to 0.6 V in size (Sivasubramani et al., VLSI Symposium 2007).", "limits": "There is no silicon channel, gate metal or fixed charge, and the layer was put at the interface by hand. The potentials have no explicit long-range electrostatics. PET-MAD's energies favour large dipoles more than r²SCAN's do, so it probably exaggerates differences between layers. The slab's free faces can set its gap. The melt's height is fixed by an assumed volume for each oxide, which the added thickness mostly repeats.", "note": "This is one small glass. Its step scatters from glass to glass by 0.6 to 1.2 V, depending on the layer, so only the mean of many is a prediction. A state's shares are of its weight inside VASP's PAW spheres, and another division would give other shares.", "zero_of_the_shifts": "The blank only adds HfO₂ to HfO₂, which should shift nothing, yet its vacuum step lies 0.26 ± 0.05 V from that of the stack with no layer, for an unknown cause. So the zero of these shifts is unsure by about that much, and those from the blank were mostly more negative than the measured ones.", "threshold_shift_of_all_cells_V": {"mean": -1.008, "standard_error": 0.083, "cells": 128, "mean_from_the_stack_with_no_layer": -0.743}, "r2SCAN": {"vacuum_step_hafnia_less_silica_eV": -0.751, "slab_gap_eV": 3.217, "highest_filled_state_shares": {"O": 0.97, "Si": 0.02, "Hf": 0.0, "Sr": 0.01, "Eu": 0.0}, "lowest_empty_state_shares": {"O": 0.22, "Si": 0.0, "Hf": 0.69, "Sr": 0.0, "Eu": 0.08}, "threshold_shift_V": -0.793, "largest_force_left_eV_per_angstrom": 0.064, "dopants": {"Eu": {"effective_coordination_number": 5.99, "oxygen_bond_angstrom": 2.356, "share_of_its_oxygens_on_Si": 0.8, "share_of_its_oxygens_on_Hf": 0.2}, "Sr": {"effective_coordination_number": 5.25, "oxygen_bond_angstrom": 2.491, "share_of_its_oxygens_on_Si": 0.48, "share_of_its_oxygens_on_Hf": 0.57}}, "Si_O_Si_bridges": 42, "oxygens_on_one_Si": 12, "O_O_bonds": 0}, "structure_from_the_learned_potentials": {"cell_angstrom": [10.5, 10.5, 29.0], "elements": "O Si Si Si O O O Si O O O O O O O Si O O Si Si O O Si O O Si O O Si O Si O Si O Si O O O Si O O O O O Si Si O O O Si O O O O Si O O Si O O O O O Si O Si O Si Si Si O O O O O Hf O Hf O O Hf Hf Hf Hf Hf O O O Hf O O O O Hf O Hf O O O O O O O O O O O O O Hf O Hf Hf O Hf Hf O O O O Hf Hf O O O Hf O O Hf O Hf Hf Hf O O O Hf O O O O Hf O O O Sr Eu Sr O O Sr O Sr Sr O O O O Sr O Eu", "tags": "11101010011010101100010010001110100001111110111101101010100001010011101011112111111121212122222122121222122212212221111121112221112222112212212111111111111111111", "positions_angstrom": [[0.58, 7.543, 13.311], [6.546, 9.567, 10.468], [0.988, 8.397, 12.05], [6.634, 8.382, 7.406], [5.672, 1.827, 12.991], [3.826, 2.789, 8.721], [5.26, 8.967, 11.37], [9.465, 2.589, 8.173], [0.504, 2.255, 7.71], [8.534, 5.921, 13.012], [1.555, 5.854, 9.621], [0.215, 10.23, 7.667], [8.619, 9.599, 13.849], [9.564, 5.928, 5.986], [3.657, 10.255, 13.374], [0.152, 10.073, 6.032], [0.174, 9.904, 12.203], [8.679, 1.117, 12.052], [8.408, 1.641, 5.737], [4.251, 2.934, 7.181], [5.741, 6.997, 7.408], [5.301, 3.972, 14.686], [5.97, 5.375, 7.328], [7.142, 5.053, 6.265], [6.747, 5.663, 11.132], [5.689, 0.572, 5.999], [8.088, 7.968, 6.862], [10.138, 7.206, 8.296], [9.393, 2.418, 11.395], [2.414, 5.686, 12.18], [5.715, 4.791, 10.227], [8.391, 1.663, 7.371], [2.923, 2.313, 9.962], [6.766, 9.087, 8.848], [2.854, 0.858, 6.044], [1.548, 0.157, 5.372], [4.211, 0.313, 5.329], [1.686, 1.214, 9.811], [0.137, 6.652, 9.727], [2.558, 8.34, 15.449], [4.221, 5.415, 10.173], [7.972, 9.29, 11.239], [2.312, 3.623, 10.608], [4.683, 4.481, 6.882], [8.962, 10.041, 12.357], [4.119, 7.927, 15.282], [4.529, 7.775, 13.655], [9.425, 2.264, 9.759], [3.076, 2.492, 6.119], [5.433, 1.81, 11.385], [8.47, 3.714, 11.682], [6.43, 4.784, 8.764], [9.465, 5.776, 10.479], [9.149, 4.119, 7.777], [8.294, 5.341, 11.557], [2.651, 0.53, 7.655], [2.593, 8.647, 11.797], [9.586, 7.378, 6.763], [9.504, 0.503, 5.338], [8.792, 3.213, 5.338], [6.974, 1.133, 5.148], [3.8, 1.552, 11.127], [6.045, 9.573, 6.493], [4.835, 2.497, 14.275], [5.433, 1.809, 7.035], [8.686, 4.574, 6.283], [0.384, 7.958, 10.622], [4.041, 8.908, 12.523], [2.656, 5.236, 10.702], [1.196, 0.878, 8.288], [6.233, 0.684, 10.538], [10.424, 8.464, 5.866], [8.65, 2.731, 20.143], [4.996, 1.466, 15.545], [1.546, 0.014, 20.123], [8.712, 6.85, 18.165], [10.251, 1.36, 22.037], [3.266, 4.111, 19.641], [7.083, 0.009, 17.909], [7.029, 2.848, 18.16], [8.491, 1.406, 18.359], [10.238, 4.162, 19.647], [10.241, 9.414, 19.734], [6.8, 9.3, 19.618], [6.751, 5.139, 23.425], [1.506, 5.258, 20.064], [5.003, 9.091, 23.79], [4.943, 2.857, 20.188], [5.003, 7.723, 22.319], [10.411, 5.576, 18.13], [3.247, 3.888, 21.84], [6.751, 6.606, 22.031], [10.255, 3.888, 21.842], [10.251, 5.137, 23.428], [3.249, 1.359, 22.034], [10.5, 2.272, 15.992], [4.998, 3.841, 23.79], [1.504, 9.087, 23.791], [2.944, 0.215, 17.922], [10.25, 6.607, 22.035], [3.067, 5.555, 18.079], [1.503, 3.84, 23.802], [1.5, 1.03, 23.852], [8.501, 1.034, 23.851], [10.368, 0.347, 18.146], [8.498, 6.285, 23.849], [6.758, 3.886, 21.842], [5.002, 1.032, 23.844], [5.063, 10.372, 19.759], [5.002, 2.472, 22.318], [6.759, 9.136, 21.836], [1.53, 1.432, 18.714], [1.501, 7.722, 22.317], [1.5, 6.284, 23.849], [8.502, 7.724, 22.317], [1.497, 6.741, 18.673], [3.143, 8.052, 18.254], [1.125, 0.853, 15.095], [1.483, 2.777, 20.217], [1.442, 7.996, 20.227], [10.251, 10.384, 23.422], [3.314, 9.424, 19.733], [8.51, 0.018, 19.94], [4.906, 7.886, 20.144], [3.253, 6.608, 22.035], [6.754, 10.387, 23.421], [10.253, 9.136, 21.835], [10.47, 2.813, 18.019], [6.777, 3.951, 19.747], [5.223, 5.189, 19.256], [1.5, 2.475, 22.326], [8.503, 2.476, 22.324], [3.25, 10.384, 23.421], [8.506, 3.842, 23.801], [0.646, 3.901, 15.247], [10.395, 8.118, 18.088], [3.25, 5.136, 23.426], [6.755, 1.358, 22.032], [3.213, 2.497, 14.012], [5.003, 6.284, 23.852], [8.505, 9.09, 23.792], [4.816, 6.891, 18.274], [3.25, 9.136, 21.834], [6.709, 7.679, 18.266], [5.708, 3.275, 10.79], [0.375, 5.087, 13.176], [1.884, 1.228, 12.836], [6.974, 0.007, 15.365], [4.647, 6.599, 16.094], [8.607, 7.997, 20.07], [3.082, 4.475, 15.809], [8.679, 1.631, 16.219], [5.054, 1.534, 18.045], [6.781, 5.948, 14.637], [4.97, 9.179, 15.868], [8.467, 6.896, 16.243], [0.296, 2.574, 12.181], [8.335, 5.226, 19.443], [10.305, 8.448, 15.322], [2.935, 2.903, 18.059], [3.197, 0.03, 15.653]]}, "structure_after_r2SCAN": {"cell_angstrom": [10.5, 10.5, 29.0], "elements": "O Si Si Si O O O Si O O O O O O O Si O O Si Si O O Si O O Si O O Si O Si O Si O Si O O O Si O O O O O Si Si O O O Si O O O O Si O O Si O O O O O Si O Si O Si Si Si O O O O O Hf O Hf O O Hf Hf Hf Hf Hf O O O Hf O O O O Hf O Hf O O O O O O O O O O O O O Hf O Hf Hf O Hf Hf O O O O Hf Hf O O O Hf O O Hf O Hf Hf Hf O O O Hf O O O O Hf O O O Sr Eu Sr O O Sr O Sr Sr O O O O Sr O Eu", "tags": "11101010011010101100010010001110100001111110111101101010100001010011101011112111111121212122222122121222122212212221111121112221112222112212212111111111111111111", "positions_angstrom": [[0.766, 7.726, 13.27], [6.62, 9.639, 10.405], [1.074, 8.488, 11.924], [6.634, 8.382, 7.406], [5.818, 1.872, 12.883], [3.826, 2.789, 8.721], [5.312, 9.078, 11.242], [9.465, 2.589, 8.173], [0.504, 2.255, 7.71], [8.586, 5.988, 12.877], [1.499, 5.715, 9.677], [0.215, 10.23, 7.667], [8.784, 9.632, 13.739], [9.564, 5.928, 5.986], [3.646, 10.326, 13.17], [0.152, 10.073, 6.032], [0.25, 9.986, 11.99], [8.725, 1.173, 12.041], [8.408, 1.641, 5.737], [4.251, 2.934, 7.181], [5.741, 6.997, 7.408], [5.47, 4.152, 14.459], [5.97, 5.375, 7.328], [7.142, 5.053, 6.265], [6.69, 5.748, 11.098], [5.689, 0.572, 5.999], [8.088, 7.968, 6.862], [10.138, 7.206, 8.296], [9.332, 2.518, 11.376], [2.486, 5.661, 12.219], [5.678, 4.846, 10.206], [8.391, 1.663, 7.371], [2.987, 2.269, 9.958], [6.766, 9.087, 8.848], [2.854, 0.858, 6.044], [1.548, 0.157, 5.372], [4.211, 0.313, 5.329], [1.7, 1.225, 9.813], [0.115, 6.585, 9.705], [2.757, 8.475, 15.358], [4.174, 5.435, 10.105], [8.051, 9.351, 11.156], [2.436, 3.533, 10.753], [4.683, 4.481, 6.882], [9.062, 10.093, 12.243], [4.305, 8.099, 15.068], [4.563, 7.858, 13.44], [9.427, 2.287, 9.753], [3.076, 2.492, 6.119], [5.52, 1.838, 11.293], [8.284, 3.729, 11.581], [6.43, 4.784, 8.764], [9.393, 5.728, 10.362], [9.149, 4.119, 7.777], [8.239, 5.361, 11.469], [2.651, 0.53, 7.655], [2.658, 8.679, 11.544], [9.586, 7.378, 6.763], [9.504, 0.503, 5.338], [8.792, 3.213, 5.338], [6.974, 1.133, 5.148], [3.915, 1.46, 11.029], [6.045, 9.573, 6.493], [5.041, 2.648, 14.139], [5.433, 1.809, 7.035], [8.686, 4.574, 6.283], [0.375, 7.87, 10.618], [4.062, 8.994, 12.332], [2.664, 5.186, 10.74], [1.196, 0.878, 8.288], [6.376, 0.77, 10.436], [10.424, 8.464, 5.866], [8.924, 3.108, 19.887], [5.278, 1.651, 15.41], [1.806, 0.396, 19.869], [9.013, 7.197, 17.944], [10.556, 1.755, 21.746], [3.56, 4.485, 19.37], [7.355, 0.367, 17.693], [7.32, 3.211, 17.904], [8.751, 1.781, 18.145], [10.532, 4.536, 19.384], [10.541, 9.785, 19.457], [7.084, 9.648, 19.357], [7.056, 5.534, 23.134], [1.804, 5.635, 19.796], [5.307, 9.486, 23.499], [5.242, 3.247, 19.919], [5.307, 8.118, 22.028], [10.719, 5.942, 17.89], [3.551, 4.283, 21.548], [7.055, 7.001, 21.74], [10.559, 4.283, 21.551], [10.555, 5.532, 23.137], [3.553, 1.754, 21.743], [10.734, 2.387, 15.847], [5.303, 4.236, 23.499], [1.808, 9.482, 23.5], [3.225, 0.572, 17.733], [10.554, 7.002, 21.744], [3.37, 5.917, 17.852], [1.808, 4.236, 23.511], [1.805, 1.425, 23.561], [8.805, 1.429, 23.56], [10.679, 0.731, 17.8], [8.802, 6.68, 23.558], [7.062, 4.281, 21.551], [5.306, 1.427, 23.553], [5.354, 10.722, 19.51], [5.306, 2.868, 22.027], [7.063, 9.531, 21.545], [1.817, 1.811, 18.489], [1.805, 8.117, 22.026], [1.804, 6.679, 23.558], [8.806, 8.119, 22.026], [1.806, 7.104, 18.413], [3.466, 8.41, 18.02], [1.223, 0.937, 14.859], [1.79, 3.169, 19.951], [1.742, 8.384, 19.944], [10.556, 10.779, 23.131], [3.602, 9.796, 19.468], [8.836, 0.387, 19.666], [5.226, 8.261, 19.876], [3.557, 7.003, 21.744], [7.058, 10.782, 23.13], [10.558, 9.532, 21.544], [10.698, 3.155, 17.823], [7.07, 4.326, 19.485], [5.542, 5.553, 18.976], [1.805, 2.87, 22.035], [8.808, 2.872, 22.033], [3.555, 10.779, 23.13], [8.811, 4.237, 23.51], [0.915, 3.993, 15.099], [10.679, 8.481, 17.839], [3.554, 5.531, 23.135], [7.059, 1.753, 21.74], [3.409, 2.546, 13.95], [5.307, 6.679, 23.561], [8.809, 9.486, 23.501], [5.121, 7.247, 18.028], [3.555, 9.531, 21.543], [7.007, 8.042, 18.004], [5.641, 3.336, 10.751], [0.375, 5.308, 13.2], [1.909, 1.473, 12.686], [7.222, 0.199, 15.196], [4.924, 6.824, 15.9], [8.905, 8.376, 19.808], [3.271, 4.758, 15.538], [8.886, 1.937, 15.986], [5.338, 1.9, 17.824], [7.002, 6.145, 14.587], [5.201, 9.363, 15.547], [8.763, 7.16, 16.043], [0.204, 2.823, 12.157], [8.632, 5.58, 19.175], [10.612, 8.83, 15.222], [3.204, 3.262, 17.805], [3.41, 0.266, 15.442]]}, "run_times": ["melt and quench of 2 cells with the learned potential PET-MAD, 64 runs (161 atoms): 1,931 to 5,747 s each on 4 vCPUs (AMD EPYC, Intel Xeon).", "r²SCAN relaxation in VASP, 128 runs (161 atoms): 1,063 to 5,224 s each on 16 vCPUs (AMD EPYC, Intel Xeon).", "HSE06 single point in VASP, 4 runs (161 atoms): 1,303 to 2,457 s each on 16 vCPUs (AMD EPYC, Intel Xeon)."]}